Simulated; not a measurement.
{"formula": "Zr2V4Ga3C3", "space_group": "C2/c", "property": "relaxed structure and formation energy", "method": {"name": "r²SCAN", "program": "dft", "known_error": "On alloys and other crystals with few anions or none in our tests, it missed measured formation enthalpies by 0.05 eV per atom and volumes by 1.5% on average. Its competing phases and elements may have used any of our builds. Put on one zero, their energies agreed within 0.13 meV per atom in nine of ten, but about one magnetic run in fifty ended in another state."}, "notes": ["A learned potential took the relaxation's first steps, and DFT finished it. No distortion of lower symmetry was looked for, except any that an order of spins or orbitals brings, so the crystal may be unstable against one.", "The hull is built from a list of measured and predicted phases of these elements, in the same method. Most of those were relaxed by a learned potential and then loosely by DFT, which in a few left the potential's cell as it was.", "In our tests the cohesive energies of 22 transition metals missed by 0.4 eV per atom on average, and a compound carries its elements' errors in proportion.", "The states at the Fermi level are averaged over about 0.1 eV.", "A label such as V1 counts that element's sites, in the structure's order.", "The formation energy is relative to ω-Zr (lower in r²SCAN than its usual form), bcc V, α-Ga and graphite.", "Our list of phases has no other structure of this formula, so none was compared."], "structure": {"cell": {"a": 9.092, "b": 5.238, "c": 13.434, "beta": 103.17}, "sites": [["Zr", "8f", 0.0414, 0.08, 0.8865], ["V", "8f", 0.1097, 0.4066, 0.0775], ["V", "8f", 0.2286, 0.422, 0.4225], ["Ga", "4e", 0, 0.4387, 0.25], ["Ga", "8f", 0.2397, 0.1543, 0.2521], ["C", "4c", 0.25, 0.25, 0], ["C", "8f", 0.0861, 0.2581, 0.5]], "relaxed_in": "r²SCAN", "before_relaxation": {"source": "a calculated one from the Open Quantum Materials Database", "space_group": "C2/c", "cell": {"a": 9.136, "b": 5.269, "c": 13.465, "beta": 103.16}, "sites": [["Zr", "8f", 0.0422, 0.0803, 0.8873], ["V", "8f", 0.1096, 0.4075, 0.0773], ["V", "8f", 0.2284, 0.4216, 0.4227], ["Ga", "4e", 0, 0.4405, 0.25], ["Ga", "8f", 0.2389, 0.1537, 0.252], ["C", "4c", 0.25, 0.25, 0], ["C", "8f", 0.0858, 0.2571, 0.5]]}}, "values": {"formation_energy_eV_per_atom": -0.725, "energy_above_hull_meV_per_atom": 0, "cohesive_energy_eV_per_atom": 5.84, "band_gap_eV": 0.0, "states_at_fermi_level_per_eV_per_atom": 0.46, "unenhanced_sommerfeld_coefficient_mJ_per_K2_per_mol_of_atoms": 1.08, "density_g_per_cm3": 6.73, "volume_Å3_per_atom": 12.98, "magnetic_order": "none", "dimensions_of_bonding": 3, "is_polar": false, "nearest_neighbours_Å": {"V–C": 2.0, "Zr–C": 2.31, "Ga–Ga": 2.63}, "neighbours": {"Zr": "3 C (2 at 2.31 and 1 at 2.32 Å), 8 V at 2.99 to 3.11 Å, 6 Ga at 3.06 to 3.32 Å and 2 Zr at 3.41 and 3.57 Å", "V1 and V2": "3 C at 2.00 to 2.03 Å, 5 V at 2.71 to 3.08 Å, 3 Ga at 2.71 to 2.74 Å and 4 Zr at 2.99 to 3.11 Å", "Ga1 and Ga2": "4 Ga at 2.63 Å, 4 V at 2.71 to 2.74 Å and 4 Zr at 3.06 to 3.32 Å", "C1 and C2": "4 V at 2.00 to 2.03 Å and 2 Zr at 2.31 to 2.32 Å [CV₄Zr₂ octahedron, angles 84 to 100°]"}, "lowest_mixture_of_other_formulas": [{"formula": "V2GaC", "space_group": "P6_3/mmc", "share_of_atoms": 0.667, "formation_energy_eV_per_atom": -0.586, "structure_is_from": "the Materials Project"}, {"formula": "Zr4GaC3", "space_group": "P6_3/mmc", "share_of_atoms": 0.222, "formation_energy_eV_per_atom": -0.941, "structure_is_from": "OQMD"}, {"formula": "ZrGa", "space_group": "I4_1/amd", "share_of_atoms": 0.111, "formation_energy_eV_per_atom": -0.724, "structure_is_from": "the Materials Project"}], "energy_above_that_mixture_meV_per_atom": -44}, "notes_on_the_results": {"notes": ["Through its 3 C, Zr shares edges with 1 Zr and 2 V, and corners with 1 Zr (Zr–C–Zr 180°) and 8 V. Through its 3 C, each V shares edges with 1 Zr and 2 V, and corners with 4 Zr and 5 V (V–C–V 95 to 180°). That count leaves out Ga.", "The relaxed crystal is itself among the listed phases, one from OQMD.", "No lower state came from starting with parallel or opposed spins."]}, "run_times": {"relaxation_and_ground_state": ["The learned potential PET-OMat, first guess at the structure, which DFT may not use (24 atoms): 10 s on 4 vCPUs (AMD EPYC).", "r²SCAN single point, 13 runs: from 11 s (24 atoms, 120 k-points, light settings) to 41 s (24 atoms, 120 k-points, spin-polarised, light settings) on 16 vCPUs (AMD EPYC), summing to 5.4 min.", "r²SCAN relaxation (24 atoms, 144 k-points, 6 steps): 24 s on 16 vCPUs (AMD EPYC).", "r²SCAN single point with band energies (24 atoms, 192 k-points, bands at 234 k-points): 47 s on 16 vCPUs (AMD EPYC).", "Together these used 1.8 vCPU-hours."]}}